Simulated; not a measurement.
{"formula": "Sc3InB", "space_group": "Pm-3m", "property": "optical response and colour of a metal", "method": {"name": "r²SCAN", "program": "dft", "known_error": "In our tests on 21 metals, its reflectance near 633 nm missed the measured one by 4 percentage points in the median, but by 19 to 28 in copper, TiN and AuAl₂, and in an earlier test by 38 in VN."}, "notes": ["The spectrum is that of independent particles, without local fields or spin–orbit coupling. The free electrons' damping isn't calculated, but taken as 0.1 eV. The transitions between bands are smeared by 0.1 eV, and their lifetimes, which would smooth peaks and dips, are left out.", "A reflectance is a flat surface's at normal incidence, and the colour is that of its mirror reflection in daylight. They and ε are means over polarisations. The film is free-standing and has that mean ε, and the sunlight is AM1.5G. The sphere is far smaller than the wavelength, and a value for a range is a mean over photon energy. The dip is the lowest clear local minimum from 390 to 750 nm, and its place is only rough.", "The lowest plasmon is taken as the first energy at which ε₁ rises through zero with an ε₂ under 2, or under 5 if that zero is sharp. The strongest peak of energy loss can lie far higher."], "structure": {"cell": {"a": 4.681}, "sites": [["Sc", "3c", 0, 0.5, 0.5], ["In", "1a", 0, 0, 0], ["B", "1b", 0.5, 0.5, 0.5]], "relaxed_in": "r²SCAN", "starting_structure": "a calculated one from the Materials Project"}, "values": {"unscreened_plasma_energy_of_free_electrons_eV": 2.76, "lowest_plasmon_eV": 7.67, "interband_onset_eV": null, "reflectance_percent": {"450 nm": 40, "550 nm": 49, "633 nm": 39, "650 nm": 39}, "permittivity_at_633_nm": {"ε1": 5.5, "ε2": 11}, "dip_in_reflectance": {"wavelength_nm": 630, "reflectance_percent": 39}, "interband_ε2": {"0.5 eV": 34, "0.75 eV": 23, "1 eV": 19, "1.25 eV": 24, "1.5 eV": 18, "2 eV": 11, "3 eV": 19, "5 eV": 11}, "colour_CIELAB": {"L*": 74, "a*": -11, "b*": 3, "C*": 11}, "sunlight_absorbed_by_an_opaque_piece_percent": 51, "daylight_through_a_10_nm_film_percent": 28, "absorption_of_a_small_sphere_in_water_um2_per_um3": {"400 to 700 nm": 14, "700 to 1350 nm": 6.9}, "mean_interband_ε2_from_800_to_2500_nm": 23}, "ground_state": {"method": "r²SCAN", "program": "dft", "energy_above_hull_meV_per_atom": 83, "magnetic_order": "none"}, "notes_on_the_results": {"notes": ["The mean ε₁ first rises through zero at 0.80 eV, but with an ε₂ of 22 that is too damped to count as a plasmon. The lowest zero that is sharp, or has little loss, is the plasmon at 7.67 eV.", "Up to 8 eV, the mean ε₂ of the transitions between bands has local peaks of 19 at 2.3 eV, 19 at 3.0 eV, 11 at 4.3 eV and 11 at 5.0 eV. It is already over 1 at 0.3 eV, the lowest energy that is looked at, so no onset is given. A clear window, in which it stays under 1 just above the plasmon, is looked for only where the plasmon lies under 5 eV.", "Between 0.5 and 5 eV, a small sphere of it in water absorbs with its most prominent peak at 3.63 eV, where its cross-section for each volume is 65 μm² per μm³ and ε is −2.1 + 5.7i. The sphere's plasmon needs ε₁ near −3.5 and a small ε₂."]}, "run_times": {"this_property": ["r²SCAN single point with independent-particle optics (5 atoms, 9×9×9 k-mesh, 70 bands, k·p interpolation between the k-points): 23 s on 4 vCPUs (Intel Xeon)."]}}